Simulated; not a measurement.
{"fragment": "PF2", "formula": "PF2", "face": "δ-Ni₂Si(100)", "about": "Part of a network of reactions for the thermal atomic layer deposition of Ni2Si on itself. The slab was cut from the crystal at rev-vdW-DF2's lattice (a = 5.016, b = 3.715, c = 7.040 Å), and is 6.9 Å thick, with its lowest 44% of atoms held and Ni outermost. In rev-vdW-DF2 it had the lowest surface energy, by only 1 to 3%, of 57 endings of 9 low-index faces that aren't polar, each in its smallest cell, at chemical potentials midway between those of the film's equilibria with its two neighbouring solids. In rev-vdW-DF2's tests of this slab with Cl, CO and an adatom, a finer k-mesh than the energies' moved an energy of adsorption by up to 0.007 eV (0.5%), a wider cell (where the site was the same) by 0.009 eV (0.7%), and more held layers by 0.07 eV (5.0%), where the percentages are of those energies' mean size. The film is taken to be this form of the crystal, though it may grow in another, or be amorphous.", "method": "Plane-wave PAW DFT. rev-vdW-DF2 made the structures and vibrations, from starts that learned potentials proposed, and r²SCAN+rVV10, optB88-vdW and RPBE are single points on those structures. optB88-vdW is close kin to rev-vdW-DF2, so their agreement shows little, and RPBE has no dispersion, so it binds large fragments too weakly. A star marks what is adsorbed. Each fragment is alone in its cell on a clean face, where a film that grows is crowded and rough. Energies are electronic, with no zero-point energy unless they say so. The slab is Ni48Si24, with its lowest 32 atoms held, in a cell of 1.05 nm² by 22.5 Å, with a dipole correction. Its k-mesh is 2×2 shifted for structures and 3×3 for energies, which are extrapolated from a Gaussian smearing of 0.2 eV. Each energy had a search for lower electronic states. rev-vdW-DF2's also tested for a magnet, and the other methods have spin only where it found one. Free molecules and solids were relaxed in rev-vdW-DF2 too, in cells and meshes of their own, and each method has one cutoff for them and the slab. Atoms count as bonded within 1.22 times the sum of their covalent radii plus 0.1 Å, and hollows of different stacking aren't told apart. Wavenumbers are with the slab held still, so by the reduced mass the stretch of a bond to one of its atoms is too low, by up to about half where that atom is much the lighter.", "search": "The learned potential PET-MAD relaxed 112 starts, which were made by docking it at random sites. It then tried 64 changes to the lowest. Another learned potential relaxed 144 more starts. DFT relaxed 3 of the proposed structures.", "known_errors": ["Against 9 binding energies of H, O and small molecules on Ru, Rh and Ir, derived from measurements, the mean absolute error was 0.33 eV (29% of the mean size) in rev-vdW-DF2, 0.49 (43%) in r²SCAN+rVV10, 0.33 (29%) in optB88-vdW and 0.29 (25%) in RPBE. In rev-vdW-DF2, all of them were too strong. RPBE's error is mostly that of NH₃ and two alkanes, which it binds too weakly or not at all. In rev-vdW-DF2, 7 differences between them of over 0.2 eV (0.61 on average) were 25% off, and 100% had the right sign. So rev-vdW-DF2 missed our pass mark (0.2 eV and 25%, with differences under 50% off and 85% right in sign). Trends between faces are barely tested. No measured case had a halogen, a precursor or a large ligand, or was on Mo or a compound.", "A random 75 early fragments were searched again, about three times as hard and from another seed. In rev-vdW-DF2 that found a state over 0.1 eV lower (3% of a mean formation energy) in 6 of them, by at most 0.8 eV. The larger ones among them had had about 50 to 65 starts on PET-MAD, where later ones have 112."], "first_starts_that_became_something_else_on_PET-MAD": {"PF* + F*": 12, "2 F* + P*": 1}, "formation_energy_eV": {"reaction": "2 HF(g) + PH3(g) → PF2* + 2.5 H2(g)", "rev-vdW-DF2": -2.29, "r²SCAN+rVV10": -2.51, "optB88-vdW": -2.31, "RPBE": -1.53, "range": "0.98 eV, 45% of their mean size (0.22 eV without RPBE)", "signs": "agree"}, "in_rev-vdW-DF2": {"bonded": "P to 2 Ni and 1 Si", "bonds_to_the_slab_Å": {"P2–Ni(s)": [2.18, 2.18], "P2–Si(s)": [2.77]}, "own_bonds_Å": {"F1–P2": 1.61, "P2–F3": 1.6}, "bader_charge_e": -0.14, "bader_charges_e": {"F1": -0.79, "P2": 1.45, "F3": -0.79}, "work_function_eV": {"clean": 4.95, "with_it": 5.46}, "d_band_centre_of_the_bonded_atoms_when_clean_eV": -1.33, "largest_move_of_a_slab_atom_Å": 0.35, "wavenumbers_cm-1": "48 122 133 174 181 312 373 754 768", "poses_and_their_eV_above_it_on_the_structures_mesh": [["P to 2 Ni and 1 Si", 0.0], ["P to 2 Ni", 0.28]], "structure_Å": "F1 0.00 0.00 2.39; P2 0.87 0.92 1.41; F3 1.64 1.73 2.56; Si(s) 1.86 1.96 -0.96; Ni(s) 2.17 -0.19 0.05; Ni(s) -0.30 2.16 0.05"}, "run_times": ["a search for a fragment's poses with the learned potential PET-MAD (75 atoms): 879 s on 16 vCPUs (Intel Xeon).", "relaxations with a learned potential, and not DFT (75 atoms): 14 s on one shared H100.", "rev-vdW-DF2 relaxation of a slab, 4 runs (72 to 75 atoms): 23 to 72 s each on 16 vCPUs (AMD EPYC, Intel Xeon).", "rev-vdW-DF2 single point on a slab, with a search for lower electronic states, 3 runs (72 to 75 atoms): 21 to 709 s each on 16 vCPUs (AMD EPYC, Intel Xeon).", "r²SCAN+rVV10 single point on a slab, with a search for lower electronic states, 2 runs (72 to 75 atoms): 89 to 319 s each on 16 vCPUs (AMD EPYC, Intel Xeon).", "optB88-vdW single point on a slab, with a search for lower electronic states, 2 runs (72 to 75 atoms): 32 s each on 16 vCPUs (AMD EPYC).", "RPBE single point on a slab, with a search for lower electronic states, 2 runs (72 to 75 atoms): 26 to 36 s each on 16 vCPUs (AMD EPYC).", "rev-vdW-DF2 force constants of an adsorbate by finite differences in the DFT code (75 atoms): 181 s on 16 vCPUs (AMD EPYC)."]}